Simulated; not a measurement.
{"step": "Ni(Me-amd)2* → Ni(CH3NC(CH3)NCH2)(Me-amd)* + H*", "covered_by": "Si*, 4 in the cell, or 2.6 a nm²", "abbreviations": {"Me-amd": "N,N'-dimethylacetamidinate, C4H9N2"}, "face": "NiSi(111)", "about": "Part of a network of reactions for the thermal atomic layer deposition of NiSi on itself. The slab was cut from the crystal at rev-vdW-DF2's lattice (a = 5.156, b = 3.364, c = 5.600 Å), and is 8.2 Å thick, with its lowest 57% of atoms held and Ni and Si outermost. In rev-vdW-DF2 it had the lowest surface energy, by only 1 to 3%, of 39 endings of 9 low-index faces that aren't polar, each in its smallest cell, at chemical potentials midway between those of the film's equilibria with its two neighbouring solids. In rev-vdW-DF2's tests of this slab with Cl, CO and an adatom, a finer k-mesh than the energies' moved an energy of adsorption by up to 0.01 eV (0.8%), a wider cell (where the site was the same) by 0.009 eV (0.7%), and more held layers by 0.03 eV (2.3%), where the percentages are of those energies' mean size.", "method": "Plane-wave PAW DFT in our DFT code. rev-vdW-DF2 made the structures and vibrations, from starts that learned potentials proposed, and r²SCAN+rVV10, optB88-vdW and RPBE are single points on those structures. optB88-vdW is close kin to rev-vdW-DF2, so their agreement shows little. RPBE has no dispersion, so it binds large fragments too weakly, to the slab and to each other. A star marks what is adsorbed. Energies are electronic, with no zero-point energy unless they say so. PET-MAD ran with D3 dispersion. The slab is Ni56Si64, with its lowest 68 atoms held, in a cell of 1.54 nm² by 27.5 Å, with a dipole correction. Its k-mesh is 2×2 shifted for structures and 3×3 shifted for energies, which are extrapolated from a Gaussian smearing of 0.2 eV. Each energy had a search for lower electronic states. rev-vdW-DF2's also tested for a magnet, and the other methods have spin only where it found one. In a bond or a structure the slab's atoms are marked (s) and the layer's (l), and z is from the slab's highest atom under the layer alone. Atoms count as bonded within 1.22 times the sum of their covalent radii plus 0.1 Å, and hollows of different stacking aren't told apart. Wavenumbers are with the slab held still, so by the reduced mass the stretch of a bond to one of its atoms is too low, by up to about half where that atom is much the lighter. The layer is held still too, so the stretch of a heavy atom's bond to one of its light atoms can be several times too low. The layer serves as the surface. Its atoms stay near their places in the lowest arrangement found in which all touch the slab, and none of the slab's moves by over about 1.8 Å. Each energy is taken against that layer alone. Whatever the equation names is added to the whole layer. Whether such a layer would form, or last at a process's temperature, isn't tested here. Each reactant and product is at its lowest found, in a cell of its own with the whole layer.", "the_layer_alone_in_rev-vdW-DF2": {"copies_by_their_bonds": {"Si to 2 Ni and 3 Si": 4}}, "search": "The learned potential PET-MAD began 18 scans and 40 guesses with the bonds half made, and refined the lowest. Another search began from a low pose of Ni(Me-amd)2* that DFT had relaxed. DFT tried only the lowest few paths, and a lower one may exist. Moves between sites are taken to be faster than the step.", "known_errors": ["Against 15 barriers of small molecules on Ru, Rh, Ir and NiAl, derived from measurements (three are those of functionals that match molecular beams, one of them RPBE), the mean absolute error was 0.41 eV (46% of the mean size) in rev-vdW-DF2, 0.50 (55%) in r²SCAN+rVV10, 0.35 (39%) in optB88-vdW and 0.16 (18%) in RPBE. On average rev-vdW-DF2 put the 7 from the gas 0.56 eV (77%) too low, the 5 splittings on the surface 0.29 eV (31%) too low and the 3 recombinations 0.28 eV (22%) too high. In rev-vdW-DF2, 29 differences between them of over 0.2 eV (0.87 on average) were 58% off, and 86% had the right sign. So rev-vdW-DF2 missed our pass mark (0.2 eV and 25%, with differences under 50% off and 85% right in sign). RPBE met it. Trends between faces are barely tested. No measured case had a halogen, a precursor or a large ligand, or was on Mo or a silicide.", "In all 26 whole reactions that were checked against tabulated enthalpies (of metal halides, carbonyls and RuO₄), all four methods put the way from the gaseous precursor to the film too far uphill, by a mean 1.6 to 1.9 eV a molecule (47% to 57% of the mean size). Their spread doesn't show this error, and how it's shared among the steps is unknown.", "That check is of clean faces. Among spectators only two values were checked, water's binding among O on Ru and CO's barrier to burning among O on Rh (with 0.44 of a layer, against the measured 0.5), and the mean absolute error was 0.18 eV (20% of the mean size) in rev-vdW-DF2, 0.33 (37%) in r²SCAN+rVV10, 0.18 (21%) in optB88-vdW and 0.27 (30%) in RPBE. These are too few for a pass.", "A lower arrangement may exist. A fragment that is no step's reactant has seldom had such a start.", "Of 161 random states and tops on covered faces, a search twice as long from another seed found one lower by over 0.1 eV for 29 (18%), by 1.12 eV at most, and only a higher one for 25. It found one for 1 of the 2 that had none.", "In 14 random cases with no spin in the narrower cells, VASP's r²SCAN+rVV10 gave the saddles' heights over their two ends within 0.008 eV of this program's on average (1.0% of their mean size), and 0.04 eV at worst."], "outcome": "The top is a saddle that was converged on DFT's forces, with a negative curvature along its mode. DFT relaxations from its two sides gave the structures before and after it. Those could stop at 0.05 eV/Å, so either may be a shelf and no true minimum.", "top_above_the_reactants_eV": {"covered": {"rev-vdW-DF2": 1.59, "r²SCAN+rVV10": 1.74, "optB88-vdW": 1.64, "RPBE": 1.69, "range": "0.15 eV, 9% of their mean size (0.15 eV without RPBE)"}, "clean": {"rev-vdW-DF2": 1.41, "r²SCAN+rVV10": 1.48, "optB88-vdW": 1.42, "RPBE": 1.4}}, "top_above_the_free_molecule_eV": {"covered": {"rev-vdW-DF2": -2.72, "r²SCAN+rVV10": -2.81, "optB88-vdW": -2.82, "RPBE": -0.48, "range": "2.34 eV, 106% of their mean size (0.10 eV without RPBE)", "signs": "agree"}, "clean": {"rev-vdW-DF2": -3.47, "r²SCAN+rVV10": -3.86, "optB88-vdW": -3.54, "RPBE": -0.96}}, "rise_of_the_top_from_the_clean_face_eV": {"rev-vdW-DF2": 0.75, "r²SCAN+rVV10": 1.04, "optB88-vdW": 0.72, "RPBE": 0.48, "range": "0.56 eV, 75% of their mean size (0.32 eV without RPBE)", "signs": "agree"}, "rates": {"about": "By transition-state theory, at kT/h over the highest in free energy of the top and the two sides, with no tunnelling, diffusion or count of equivalent paths. Where two fragments meet, a constant is per site, and is to be multiplied by both coverages. The adsorbate's atoms vibrate harmonically on a rigid slab, with imaginary modes and those under 50 cm⁻¹ raised to that, which understates the entropy of what is loosely bound. They leave out the layer's own vibrations and the entropy of its arrangements. The products apart have no energy here, so no rise to them is counted.", "°C": [200, 300, 400], "forward": {"rev-vdW-DF2_zero_point_change_to_the_top_eV": -0.21, "rev-vdW-DF2_prefactor_over_the_top_at_300_°C_per_s": "4.0e+12", "log10_rate_constant_per_s": {"rev-vdW-DF2": [-2.1, 0.5, 2.4], "r²SCAN+rVV10": [-3.8, -0.9, 1.2], "optB88-vdW": [-2.6, 0.1, 2.0], "RPBE": [-3.3, -0.4, 1.6], "range": [1.7, 1.4, 1.2], "range_without_RPBE": [1.7, 1.4, 1.2]}}, "from_the_gas": {"about": "Of an ideal gas that is trapped at every collision, and then either leaves or takes this step, on 15 sites a nm².", "collisions_per_site_and_s_at_10_Pa": [5300.0, 4800.0, 4500.0], "log10_chance_per_collision": {"rev-vdW-DF2": [0.0, 0.0, 0.0], "r²SCAN+rVV10": [0.0, 0.0, 0.0], "optB88-vdW": [0.0, 0.0, 0.0], "RPBE": [-2.3, -3.3, -3.9], "range": [2.3, 3.3, 3.9], "range_without_RPBE": [0.0, 0.0, 0.0]}}}, "in_rev-vdW-DF2": {"apart": {"Ni(Me-amd)2*": "Ni to 3 Si; N to 1 Si (×2)"}, "along_the_path": {"before": {"eV_against_the_top_on_the_structures_mesh": -1.58, "parting_C28–H31_Å": 1.1, "bonded": "Ni to 3 Si; N to 1 Si (×2)"}, "top": {"eV_against_the_top_on_the_structures_mesh": 0.0, "parting_C28–H31_Å": 1.93, "bonded": "Ni to 3 Si; N to 1 Si (×2); H to 1 Ni"}, "after": {"eV_against_the_top_on_the_structures_mesh": -0.09, "parting_C28–H31_Å": 2.98, "bonded": "Ni to 3 Si; N to 1 Si (×2); H to 1 Ni and 1 Si"}}, "at_the_top": {"bonds_to_the_slab_Å": {"Ni1–Si(s)": [2.26, 2.31, 2.33], "N6–Si(l)": [1.81], "N21–Si(l)": [1.85], "H31–Ni(s)": [1.63]}, "own_bonds_Å": {"C2–N6": 1.47, "N6–C7": 1.36, "C7–C8": 1.51, "Ni1–N12": 2.0, "C7–N12": 1.31, "N12–C13": 1.46, "C17–N21": 1.46, "N21–C22": 1.34, "C22–C23": 1.5, "Ni1–N27": 2.19, "C22–N27": 1.36, "N27–C28": 1.33}, "bader_charge_e": -1.48, "bader_charges_e": {"Ni1": -0.02, "C2": 0.33, "N6": -1.42, "C7": 1.03, "C8": 0.01, "N12": -1.12, "C13": 0.32, "C17": 0.32, "N21": -1.39, "C22": 0.94, "C23": 0.02, "N27": -1.17, "C28": 0.51}, "work_function_eV": {"the_layer_alone": 4.86, "with_it": 3.12}, "wavenumbers_cm-1": "531i 50 60 72 83 95 97 106 111 129 143 153 156 165 176 193 212 214 228 237 244 258 276 298 316 329 358 373 389 499 517 535 556 603 642 657 696 783 823 876 965 969 986 1000 1025 1067 1070 1084 1093 1111 1117 1136 1144 1158 1232 1272 1339 1343 1349 1355 1384 1399 1412 1412 1421 1424 1431 1433 1437 1440 1443 1451 1454 1459 1477 1546 2886 2905 2921 2923 2938 2950 2969 2973 2980 2988 2995 2999 3013 3025 3050 3074 3114", "structure_Å": "Ni1 0.00 0.00 1.02; C2 -3.56 -2.02 3.25; H3 -3.23 -2.13 4.29; H4 -3.54 -3.02 2.78; H5 -4.61 -1.66 3.23; N6 -2.66 -1.15 2.49; C7 -2.22 0.03 3.02; C8 -2.98 0.65 4.16; H9 -2.34 0.77 5.06; H10 -3.87 0.08 4.44; H11 -3.30 1.66 3.87; N12 -1.18 0.64 2.50; C13 -0.83 1.96 3.01; H14 -1.64 2.70 2.85; H15 -0.60 1.94 4.09; H16 0.05 2.34 2.47; C17 3.06 3.00 3.34; H18 2.17 3.45 3.81; H19 3.81 2.80 4.12; H20 3.47 3.73 2.63; N21 2.70 1.79 2.60; C22 2.16 0.73 3.22; C23 2.14 0.65 4.72; H24 1.70 1.56 5.16; H25 1.56 -0.22 5.05; H26 3.17 0.57 5.13; N27 1.61 -0.28 2.48; C28 2.00 -1.53 2.67; H29 1.35 -2.34 2.33; H30 2.82 -1.78 3.36; H31 3.18 -1.75 1.17; Si(s) -1.59 0.14 -0.68; Si(s) 1.34 1.05 -0.46; Si(s) 0.95 -1.53 -0.42; Si(l) -2.52 -1.55 0.74; Si(l) 3.24 1.56 0.84; Ni(s) 2.97 -2.56 -0.23"}}, "run_times": ["a search for a fragment's layers with the learned potential PET-MAD (148 atoms): 4,664 s on 16 vCPUs (AMD EPYC).", "anneals by molecular dynamics, and relaxations with a learned potential, and not DFT (124 atoms): 151 s on one shared H100.", "relaxations with a learned potential, and not DFT (124 atoms): 2 s on one shared H100.", "rev-vdW-DF2 relaxation of a slab in our DFT code, 2 runs (124 atoms): 128 to 141 s each on 16 vCPUs (AMD EPYC).", "rev-vdW-DF2 single point on a slab in our DFT code, with a search for lower electronic states, 4 runs (124 to 155 atoms): 51 to 1,324 s each on 16 vCPUs (AMD EPYC, AMD EPYC 9755).", "a search for a fragment's poses with the learned potential PET-MAD (155 atoms): 2,511 s on 16 vCPUs (AMD EPYC).", "a search for a step's saddles with the learned potential PET-MAD, 2 runs (155 atoms): 2,803 to 3,132 s each on 16 vCPUs (AMD EPYC, Intel Xeon).", "rev-vdW-DF2 search for a saddle and its ends in our DFT code, with the learned potential PET-MAD choosing the steps, 2 runs (155 atoms): 3,029 to 4,398 s each on 16 vCPUs (AMD EPYC 9755, Intel Xeon).", "r²SCAN+rVV10 single point on a slab in our DFT code, with a search for lower electronic states, 2 runs (124 to 155 atoms): 306 to 375 s each on 16 vCPUs (AMD EPYC).", "optB88-vdW single point on a slab in our DFT code, with a search for lower electronic states, 2 runs (124 to 155 atoms): 90 to 151 s each on 16 vCPUs (AMD EPYC).", "RPBE single point on a slab in our DFT code, with a search for lower electronic states, 2 runs (124 to 155 atoms): 90 to 109 s each on 16 vCPUs (AMD EPYC).", "rev-vdW-DF2 force constants of an adsorbate by finite differences in our DFT code, 6 runs (155 atoms): 910 to 2,343 s each on 16 vCPUs (AMD EPYC, Intel Xeon, Intel Xeon Platinum 8375C, Intel Xeon Platinum 8488C)."]}